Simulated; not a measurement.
{"formula": "Tl2TeO3", "space_group": "P2_1/c", "property": "point defect", "of": {"defect": "O vacancy", "site": ["O", "4e", 0.4078, 0.6956, 0.2976]}, "method": {"name": "DD-RSH-CAM supercell at one k-point, with the atoms held where r²SCAN+rVV10 left them after a search in PBEsol, and corrected for its size", "program": "VASP 6.6.1, with our DFT code for the band gap and the permittivities, and pydefect 0.10.1 for the correction", "known_error": "Seven anion vacancies' levels were 0.2 eV from measured ones on average."}, "notes": ["In our tests on nine oxides of Zn, Cd or main-group metals, DD-RSH-CAM's gap was always wider than the measured one, by 0.7 eV on average. So this gap may be too wide, and levels may lie nearer one edge or both than is given.", "The remaining notes are on the crystal's structure and ground state.", "The gap in r²SCAN+rVV10 is typically 20 to 30% too narrow, by our tests."], "caution": "Some of these results are doubtful; see the notes after them.", "values": {"host_band_gap_eV": 3.55, "stable_charges": [2, 0], "further_charges_may_be_stable": true, "transition_levels": [{"charges": "+2/0", "above_valence_band_eV": 2.0, "below_conduction_band_eV": 1.54}]}, "structure": {"cell": {"a": 8.877, "b": 4.824, "c": 11.693, "beta": 109.48}, "sites": [["Tl", "4e", 0.0044, 0.2348, 0.3854], ["Tl", "4e", 0.3079, 0.2305, 0.1884], ["Te", "4e", 0.3339, 0.7494, 0.4291], ["O", "4e", 0.1142, 0.7006, 0.3424], ["O", "4e", 0.3312, 0.1384, 0.4265], ["O", "4e", 0.4078, 0.6956, 0.2976]], "relaxed_in": "r²SCAN+rVV10", "starting_structure": "a calculated one from the Materials Cloud three-dimensional crystals database, as copied in the data set Massive Atomic Diversity"}, "ground_state": {"method": "r²SCAN+rVV10", "program": "our DFT code", "energy_above_hull_meV_per_atom": 0, "magnetic_order": "none"}, "notes_on_the_results": {"notes": ["Charges from +2 to 0 were calculated, in a supercell of 48 atoms whose images lie 9.6 Å apart. There, at one mean-value k-point, away from Γ, VASP relaxed eight defect structures with PBEsol, and then, with r²SCAN+rVV10, the best at each charge that the defect held. A relaxation stops, often at its first step in the second functional, once it is predicted to gain under 4 meV more in the first or 8 meV in the second, and that gain is counted. One that runs out of steps may have up to 50 meV left. The size correction (after Kumagai and Oba) uses a static permittivity of 17 to 20 by axis. Of three sites it is on the one that is lowest at a charge of +2, by 0.00 and 0.65 eV in PBEsol. Its other charges were started only there, and on another site its levels may differ.", "VASP then ran DD-RSH-CAM on three of the defect's structures and on the perfect cell, with the atoms held. Those are the states that were stable in r²SCAN or might become so, and the hybrid hasn't tested any other charge. The valence-band top is the perfect cell's highest level, moved by r²SCAN's step from its k-point to the true top, and the gap of 3.5 eV is DD-RSH-CAM's by our DFT code. These values leave out spin–orbit coupling, which narrows the ground state's gap by 0.10 eV. DD-RSH-CAM's share of exact exchange falls from 100% at short range to 18% at long range, which is the inverse of the crystal's electronic permittivity, and is half way between at 0.4 Å.", "As the Fermi level rises through the gap, the defect's charge goes from +2 to 0. (+2/0) lies 2.00 eV above the valence-band top and 1.54 eV below the conduction-band bottom. It takes more than one electron at once (negative U), and there the charge +1 lies 0.47 eV higher. No negative state was found to be stable in the gap.", "Counting from the valence-band top, the study from r²SCAN+rVV10's energies, in HSE06's gap of 3.1 eV, has (+2/0) at 1.48 eV. That puts (+2/0) 1.61 eV below HSE06's conduction-band bottom.", "At a charge of +2, one O atom nearby moves 2.8 Å, into the empty site (so that the vacancy is then on that atom's site), and then has 1 Te at 1.85 Å. At a charge of 0, its nearest Te (at first 1.88 Å away) moves about 0.1 Å inwards.", "At a charge of +2, DD-RSH-CAM leaves a force of 1.3 eV/Å, net of any in the perfect cell, on an atom, so that state might gain up to some tenths of an eV by relaxing.", "No run was made at a negative charge, since the search stops where PBEsol shows no level of the defect's own for more electrons, so such a state isn't ruled out.", "At a charge of +2 the vacancy has moved from the site that is named to a neighbouring one, which may be of another kind. Only the nearest neighbours are listed, so longer bonds may be left out."]}, "run_times": {"this_property": ["Our DFT code, r²SCAN DFPT permittivity and Born charges with their ground state (24 atoms, 36 k-points, further k-points of its own for the field's response): 2.1 min on 4 vCPUs (Intel Xeon 6975P-C).", "Our DFT code, RPA@r²SCAN dielectric matrix at one q-point with its ground state (24 atoms, 2 k-points, 1,969 empty bands, 150 eV screening cutoff): 1.8 min on 16 vCPUs (AMD EPYC).", "Our DFT code, DD-RSH-CAM single point (24 atoms, 18 k-points): 2.0 min on 16 vCPUs (AMD EPYC).", "Our DFT code, DD-RSH-CAM's screened stand-in single point with band energies (24 atoms, 18 k-points, bands at 2 k-points): 3.2 min on 16 vCPUs (AMD EPYC).", "Our DFT code, r²SCAN single point (24 atoms, 18 k-points): 15 s on 4 vCPUs (AMD EPYC).", "Our DFT code, r²SCAN single point (24 atoms, 96 k-points): 14 s on 16 vCPUs (AMD EPYC).", "Our DFT code, r²SCAN single point with band energies, 4 runs (24 atoms, 18 k-points): from 8 s (bands at 15 k-points) to 21 s (bands at 74 k-points) on 16 vCPUs (AMD EPYC), summing to 54 s.", "Our DFT code, HSE06 single point with band energies (24 atoms, 18 k-points, bands at 2 k-points): 3.0 min on 16 vCPUs (AMD EPYC).", "Our DFT code, r²SCAN single point with band energies (24 atoms, 50 k-points, bands at 4 k-points): 27 s on 4 vCPUs (Intel Xeon Platinum 8175M).", "Our DFT code, r²SCAN DFPT Γ-point phonons, permittivity and Born charges with their ground state (24 atoms, 36 k-points, further k-points of its own for the field's response): 2.1 min on 16 vCPUs (Intel Xeon 6975P-C).", "pydefect, finite-size charge corrections, 10 runs: 2 to 3 s each on 4 vCPUs, summing to 26 s.", "Its runs, timed or not, include those on the perfect crystal, and the semilocal search for the defect's structures."]}}